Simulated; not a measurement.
{"formula": "BaLa2O4", "space_group": "Fd-3m", "property": "point defect", "of": {"defect": "Mg on La's site"}, "method": {"name": "r²SCAN supercell at one k-point, searched from several starting structures in PBEsol, corrected for its size, and set against HSE06's band edges", "program": "VASP 6.6.1, with our DFT code for the band edges and the permittivity, and pydefect 0.10.1 for the correction", "known_error": "Twenty-four acceptors' levels were 0.26 eV from measured ones on average, and mostly too deep; formation energies were 0.5 eV off for Schottky and Frenkel pairs, nearly all in halides, and a like calculation of neutral oxygen vacancies was 0.8 eV off."}, "notes": ["This Mg has no valence electron left to give once the defect's charge is −1, so at +1 the further holes are on the host's atoms. Only the nearest neighbours are listed, so longer bonds may be left out. HSE06 often makes so wide a gap too narrow, by a few tenths of an eV or, in the widest, by over 2 eV, so levels may lie further from one edge or both than is given, and one just inside the true gap may be missed. The edges' error also passes into the formation energies of charged states, and of those with a shallow or localised carrier.", "The remaining notes are on the crystal's structure and ground state.", "The gap in r²SCAN is typically 20 to 30% too narrow, by our tests."], "caution": "Some of these results are doubtful; see the notes after them.", "structure": {"origin_choice": 2, "cell": {"a": 10.492}, "sites": [["Ba", "8a", 0.125, 0.125, 0.125], ["La", "16d", 0.5, 0.5, 0.5], ["O", "32e", 0.2679, 0.2679, 0.2679]], "relaxed_in": "r²SCAN", "starting_structure": "a calculated one from the Materials Project"}, "values": {"host_band_gap_eV": 4.84, "stable_charges": [1, -1], "transition_levels": [{"charges": "+1/-1", "above_valence_band_eV": 1.11, "below_conduction_band_eV": 3.72}], "formation_energy_with_fermi_level_at_valence_band_top_eV": {"+1": 1.59, "0": 2.81, "-1": 3.82}, "formation_energy_with_fermi_level_in_mid_gap_eV": 1.4, "growth_for_these_energies": {"favours_the_defect": "most", "chemical_potentials_from_elements_at_0_K_eV": {"Mg": -4.85, "La": -7.56}, "in_equilibrium_with": ["the phases into which the crystal would decompose, in its place", "O₂ gas at 1000 K and 1 bar", "solid La₂O₃ from the Materials Project", "solid MgO from the Materials Project"]}}, "ground_state": {"method": "r²SCAN", "program": "our DFT code", "energy_above_hull_meV_per_atom": 22, "magnetic_order": "none"}, "notes_on_the_results": {"notes": ["Charges from +3 to −1 were calculated, in a supercell of 56 atoms whose images lie 10.5 Å apart. There, at one mean-value k-point, away from Γ, VASP relaxed 20 defect structures with PBEsol, and then, with r²SCAN, the best at each charge that the defect held. A relaxation stops, often at its first step in the second functional, once it is predicted to gain under 4 meV more in the first or 8 meV in the second, and that gain is counted. One that runs out of steps may have up to 50 meV left. The size correction (after Kumagai and Oba) uses a static permittivity of 18.3.", "Aligned by the mean electrostatic potential, HSE06's valence-band top lies 0.66 eV below r²SCAN's, and its conduction-band bottom 0.15 eV above r²SCAN's, whose gap is 4.02 eV with the supercell's settings. Unless it is said below, a deep level stays put while those edges move, so its depth changes by that edge's shift.", "The level (+1/−1) takes more than one electron at once (negative U), and there the charge 0 lies 0.10 eV higher.", "At a charge of −1, it has 5 O at 2.08 to 2.35 Å, where La had 6 O at 2.45 Å (of which 1 O is now 3.29 Å away), and lies 0.3 Å off the site. At a charge of +1, it has 5 O at 2.02 to 2.07 Å, where La had 6 O at 2.45 Å (of which 1 O is now 3.88 Å away), and lies 0.6 Å off the site, and 3 O atoms have moved 0.9 to 1.0 Å off their sites, and two O have formed a bond of 1.55 Å.", "These energies put the crystal 9 meV per atom above its competing phases of other formulas, which is within the functional's error, so it is taken as level with them, which narrows the chemical potentials' range or fixes them.", "The following capture's numbers are only for information, and aren't settled, since its level may in truth be shallow. At a charge of 0 the defect can capture an electron from the conduction-band bottom, which frees 3.83 eV. The atoms then move, by 4.1 amu^½ Å in mass-weighted distance, and give 1.47 eV to phonons, so the emission peaks at 2.35 eV. Of that relaxation, 0.39 eV is the correction for the cell's size, mostly for the ions' polarisation beyond it. The motion and its forces are only those within the cell. By the forces that set off that motion, the phonons' mean energy is 46 meV, and so the Huang–Rhys factor is 32. That makes the band 0.61 eV wide at half its height in the cold, and 0.73 eV at 300 K. The two states' parabolas cross 0.94 eV up, which is the classical barrier to capture without light. Any error in HSE06's gap passes into these energies. This capture is at the level (0/−1), 1.01 eV above the valence-band top and 3.83 eV below the conduction-band bottom. That isn't among the levels above, since the state at a charge of 0 misses being stable by 0.10 eV where it comes nearest. In that state, with one unpaired electron and 91% of the atoms' spin on two O, it has 5 O at 2.05 to 2.17 Å, where La had 6 O at 2.45 Å (of which 1 O is now 3.64 Å away), and lies 0.4 Å off the site, and one O atom has moved 0.8 Å away from the defect's site.", "Much of the conduction-band bottom lies on La, whose 4f levels r²SCAN misplaces, so the defect's levels are less sure than usual.", "O₂ is taken as no richer than at 1000 K and 1 bar, and all else is at 0 K. With the Fermi level less than 1.02 eV below the conduction-band bottom its energy is below zero, so it would form until it had pushed the Fermi level back.", "The remaining notes are on the crystal's structure and ground state.", "The crystal lies 22 meV per atom above another structure of this formula, one from the Materials Project in space group Pnma."]}, "run_times": {"this_property": ["Our DFT code, r²SCAN single point (14 atoms, 3×3×3 k-mesh): 4 s on 4 vCPUs (Intel Xeon 6975P-C).", "Our DFT code, HSE06 single point with band energies (14 atoms, 16 k-points, bands at 1 k-point): 26 s on 16 vCPUs (AMD EPYC).", "Our DFT code, r²SCAN single point with band energies (14 atoms, 4×4×4 k-mesh, bands at 4 k-points): 9 s on 4 vCPUs (AMD EPYC).", "Our DFT code, r²SCAN DFPT Γ-point phonons, permittivity and Born charges with their ground state (14 atoms, 3×3×3 k-mesh, further k-points of its own for the field's response): 16 s on 16 vCPUs (AMD EPYC).", "pydefect, finite-size charge corrections, 22 runs: 2 to 3 s each on 4 vCPUs (AMD EPYC), summing to 51 s.", "Its runs, timed or not, include those on the perfect crystal, and any on an element, but not those behind its hull of competing phases."]}}